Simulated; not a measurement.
{"formula": "Ti2Rh3Ir3", "space_group": "Pmmm", "property": "Mössbauer parameters", "of": {"nucleus": "193Ir"}, "method": {"name": "r²SCAN", "program": "dft", "known_error": "These runs use's own PAW data, which differ from the ground state's."}, "notes": ["Spin–orbit coupling is left out, which can move the gradients at and beside Ir. In our tests it moved some heavy elements' by next to nothing, and Bi's in Bi₂Se₃ by over half."], "structure": {"cell": {"a": 3.832, "b": 3.844, "c": 7.662}, "sites": [["Ti", "2q", 0, 0, 0.2495], ["Rh", "1e", 0, 0.5, 0], ["Rh", "2t", 0.5, 0.5, 0.2494], ["Ir", "1b", 0.5, 0, 0], ["Ir", "1d", 0.5, 0, 0.5], ["Ir", "1g", 0, 0.5, 0.5]], "relaxed_in": "r²SCAN", "starting_structure": "a calculated one from the Alexandria database"}, "values": {"sites": {"Ir1": {"isomer_shift_mm_per_s": 1.14, "quadrupole_splitting_mm_per_s": -1.2, "Vzz_1e21_V_per_m2": -7.79, "asymmetry": 0.06, "Vzz_axis": "along b"}, "Ir2": {"isomer_shift_mm_per_s": 0.97, "quadrupole_splitting_mm_per_s": -0.94, "Vzz_1e21_V_per_m2": -5.67, "asymmetry": 0.67, "Vzz_axis": "along b"}, "Ir3": {"isomer_shift_mm_per_s": 0.96, "quadrupole_splitting_mm_per_s": -0.81, "Vzz_1e21_V_per_m2": -4.98, "asymmetry": 0.56, "Vzz_axis": "along a"}}, "mean_isomer_shift_mm_per_s": 1.02}, "ground_state": {"method": "r²SCAN", "program": "dft", "energy_above_hull_meV_per_atom": 1, "magnetic_order": "none"}, "notes_on_the_results": {"notes": ["The parameters are for atoms at rest. Velocities are for the γ ray of 73 keV. The splitting has the sign of eQVzz, for the ground level's tabulated quadrupole moment Q of +751 mb (Stone, IAEA, INDC(NDS)-0833, 2021). A site's number counts its element's sites in the structure's order.", "By Löwdin's projections in the DFT code, Ir1's d orbitals hold 7.93 electrons, and dxy + dx²−y² − (dxz + dyz)/2 − dz² is +0.06, with z along the axis of Vzz; Ir2's d orbitals hold 7.92 electrons, and dxy + dx²−y² − (dxz + dyz)/2 − dz² is +0.08, with z along the axis of Vzz; Ir3's d orbitals hold 7.91 electrons, and dxy + dx²−y² − (dxz + dyz)/2 − dz² is +0.07, with z along the axis of Vzz. These counts move charge from anions to cations, so they compare only between sites with like neighbours, and to about 0.03 electron. A positive imbalance makes Vzz more positive, but uneven p orbitals, which aren't counted, often outweigh it.", "The isomer shift is against Ir metal, from the density at the nucleus by a straight line that is fitted to the measured shifts of 7 sites. So few sites make the known error itself unsure, and five of them are complex ions, which we calculated in salts of our own choice."]}, "run_times": {"this_property": ["r²SCAN single point with electric field gradients (8 atoms, 3,564 k-points): 2.2 min on 4 vCPUs (Intel Xeon).", "r²SCAN single point with electric field gradients on a coarser k-mesh as a check (8 atoms, 1,584 k-points): 51 s on 4 vCPUs (Intel Xeon).", "r²SCAN single point (8 atoms, 800 k-points): 29 s on 4 vCPUs (AMD EPYC).", "Together these used 14 vCPU-minutes."]}}